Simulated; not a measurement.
{"formula": "GaAl2N3", "space_group": "Cc", "property": "point defect", "of": {"defect": "N vacancy", "site": ["N", "4a", 0.3692, 0.4123, 0.118]}, "method": {"name": "DD-RSH-CAM supercell at one k-point, with the atoms held where r²SCAN left them after a search in PBEsol, and corrected for its size", "program": "VASP 6.6.1, with our DFT code for the band gap and the permittivities, and pydefect 0.10.1 for the correction", "known_error": "Seven anion vacancies' levels were 0.2 eV from measured ones on average."}, "notes": ["The remaining notes are on the crystal's structure and ground state.", "The gap in r²SCAN is typically 20 to 30% too narrow, by our tests."], "caution": "Some of these results are doubtful; see the notes after them.", "values": {"host_band_gap_eV": 5.34, "stable_charges": [3, 2, 1, 0, -1], "transition_levels": [{"charges": "+3/+2", "above_valence_band_eV": 1.03, "below_conduction_band_eV": 4.32}, {"charges": "+2/+1", "above_valence_band_eV": 1.26, "below_conduction_band_eV": 4.09}, {"charges": "+1/0", "above_valence_band_eV": 4.24, "below_conduction_band_eV": 1.1}, {"charges": "0/-1", "above_valence_band_eV": 4.64, "below_conduction_band_eV": 0.7}]}, "structure": {"cell": {"a": 5.403, "b": 9.359, "c": 5.404, "beta": 109.48}, "sites": [["Ga", "4a", 0, 0.0844, 0], ["Al", "4a", 0, 0.2512, 0.4998], ["Al", "4a", 0.4993, 0.0831, 0.4998], ["N", "4a", 0.3692, 0.4123, 0.118], ["N", "4a", 0.3716, 0.245, 0.6281], ["N", "4a", 0.3837, 0.083, 0.1286]], "relaxed_in": "r²SCAN", "starting_structure": "a calculated one from the Alexandria database"}, "ground_state": {"method": "r²SCAN", "program": "our DFT code", "energy_above_hull_meV_per_atom": 18, "magnetic_order": "none"}, "notes_on_the_results": {"notes": ["Charges from +3 to −3 were calculated, in a supercell of 96 atoms whose images lie 10.8 Å apart. There, at one mean-value k-point, away from Γ, VASP relaxed 21 defect structures with PBEsol, and then, with r²SCAN, the best at each charge that the defect held. A relaxation stops, often at its first step in the second functional, once it is predicted to gain under 4 meV more in the first or 8 meV in the second, and that gain is counted. One that runs out of steps may have up to 50 meV left. The size correction (after Kumagai and Oba) uses a static permittivity of 8.5 to 8.6 by axis. Of three sites it is on the one that is lowest at a charge of +3, by 0.37 and 0.42 eV in PBEsol. Its other charges were started only there, and on another site its levels may differ.", "VASP then ran DD-RSH-CAM on seven of the defect's structures and on the perfect cell, with the atoms held. Those are the states that were stable in r²SCAN or might become so, and the hybrid hasn't tested any other charge. The valence-band top is the perfect cell's highest level, moved by r²SCAN's step from its k-point to the true top, and the gap of 5.3 eV is DD-RSH-CAM's by our DFT code. DD-RSH-CAM's share of exact exchange falls from 100% at short range to 22% at long range, which is the inverse of the crystal's electronic permittivity, and is half way between at 0.3 Å.", "As the Fermi level rises through the gap, the defect's charge goes from +3 to +2, then +1, then 0, then −1. (+3/+2) lies 1.03 eV above the valence-band top and 4.32 eV below the conduction-band bottom. (+2/+1) lies 1.26 eV above the valence-band top and 4.09 eV below the conduction-band bottom. (+1/0) lies 4.24 eV above the valence-band top and 1.10 eV below the conduction-band bottom. (0/−1) lies 4.64 eV above the valence-band top and 0.70 eV below the conduction-band bottom.", "Counting from the valence-band top, the study from r²SCAN's energies, in HSE06's gap of 4.6 eV, has (+3/+2) at 0.53 eV; (+2/+1) at 0.78 eV; (+1/0) at 3.60 eV; (0/−1) at 4.07 eV. That puts (+3/+2) 4.03 eV, (+2/+1) 3.78 eV, (+1/0) 0.97 eV and (0/−1) 0.49 eV below HSE06's conduction-band bottom.", "At a charge of +3, its 2 nearest Al (at first 1.88 Å away) move about 0.4 Å outwards, and its 2 nearest Ga (at first 1.95 Å away) move about 0.4 Å outwards. At a charge of +2, with one unpaired electron and 37% of the atoms' spin on two Ga and two N, its 2 nearest Al (at first 1.88 Å away) move about 0.25 Å outwards, and its 2 nearest Ga (at first 1.95 Å away) move about 0.2 Å outwards. At a charge of +1, its 2 nearest Al (at first 1.88 Å away) move about 0.1 Å outwards, and its 2 nearest Ga (at first 1.95 Å away) move by under 0.05 Å on average. At a charge of 0, with one unpaired electron and 48% of the atoms' spin on two Ga, its 2 nearest Al (at first 1.88 Å away) move by under 0.05 Å on average, and its 2 nearest Ga (at first 1.95 Å away) move about 0.05 Å inwards. At a charge of −1, its 2 nearest Al (at first 1.88 Å away) move about 0.1 Å inwards, and its 2 nearest Ga (at first 1.95 Å away) move about 0.1 Å inwards.", "The charge +2 is stable by only 0.11 eV, which is within this method's error, so it may not be stable at all.", "The remaining notes are on the crystal's structure and ground state.", "Another structure of this formula, one from the Materials Project in space group Cm, lies 12 meV per atom below the crystal."]}, "run_times": {"this_property": ["Our DFT code, r²SCAN DFPT permittivity and Born charges with their ground state (12 atoms, 80 k-points, further k-points of its own for the field's response): 24 s on 16 vCPUs (Intel Xeon).", "Our DFT code, RPA@r²SCAN dielectric matrix at one q-point with its ground state (12 atoms, 5 k-points, 1,156 empty bands, 150 eV screening cutoff): 19 s on 16 vCPUs (AMD EPYC).", "Our DFT code, DD-RSH-CAM single point (12 atoms, 36 k-points): 33 s on 16 vCPUs (AMD EPYC).", "Our DFT code, DD-RSH-CAM's screened stand-in single point with band energies (12 atoms, 36 k-points, bands at 1 k-point): 29 s on 16 vCPUs (AMD EPYC).", "Our DFT code, r²SCAN single point (12 atoms, 80 k-points): 8 s on 4 vCPUs (AMD EPYC).", "Our DFT code, HSE06 single point with band energies (12 atoms, 36 k-points, bands at 1 k-point): 21 s on 16 vCPUs (AMD EPYC).", "Our DFT code, r²SCAN single point with band energies (12 atoms, 135 k-points, bands at 4 k-points): 12 s on 4 vCPUs (AMD EPYC).", "Our DFT code, r²SCAN DFPT Γ-point phonons, permittivity and Born charges with their ground state (12 atoms, 80 k-points, further k-points of its own for the field's response): 26 s on 16 vCPUs (AMD EPYC).", "pydefect, finite-size charge corrections, 30 runs: 2 to 3 s each on 4 vCPUs (AMD EPYC), summing to 76 s.", "Its runs, timed or not, include those on the perfect crystal, and the semilocal search for the defect's structures."]}}